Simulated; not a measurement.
{"material": "amorphous Al₇₇P₁₅La₈ oxide", "family": "silicate glasses and oxynitrides", "design": {"base": "Al", "second": "P", "second_percent": 15, "third": "La", "third_percent": 8, "fourth": null, "fourth_percent": 0, "nitrogen": 0}, "nominal_atomic_percent": {"Al": 29.06, "La": 3.02, "O": 62.26, "P": 5.66}, "method": "One cell of this glass, which learned potentials quenched from the melt and DFT then relaxed. One cell's values scatter about the glass's. Springs kept the hot anions from pairing. So fast a quench leaves more disorder than a real glass has, and the composition may really crystallise or unmix. VASP then calculated the cells in r²SCAN+rVV10 at one k-point, without spin. A cell counts as relaxed if no force is over 0.15 eV/Å. A learned potential proposes how the ions follow a strain or a field, and directions in which it slides are pinned. That can leave one cell's modulus a fifth too high. The moduli are Voigt's averages, an upper bound. Neighbours are counted within 1.32 times the cation's usual distance to its three nearest anions, and their means are over the cations. The mean bond length averages each kind of bond's median. The formation energy is from the elements' crystals and molecules, whose runs had their own cutoff and k-meshes, with no correction. The electrons' responses are plain r²SCAN's. The spectrum is of independent electrons on a finer mesh, with the empty bands raised by HSE06's shift. Tauc's line is fitted where α is 30,000 to 200,000 per cm, and no gap is given where it ends well below the cells' lowest transitions. The index is at 633 nm, from ε∞ in a finite field, with that spectrum's dispersion.", "check_against_measurements": {"summary": "Against measurements on dense films and bulk glasses of oxides and oxynitrides, this method's mean error, and its root-mean-square error in a change, were: density 1% low and 5% (45 cases); Young's modulus 18% low and 21% (29 cases); index 1% high and 3% (34 cases); dielectric constant κ 3% low and 37% (76 cases); Tauc gap 13% low and 23% (31 cases, and 1 with no value). Over amorphous materials of all sorts, they were 1% high and 2% for 50 bond lengths, and 1% high and 13% for 53 coordination numbers. No formation energy or thermal conductivity was compared.", "properties": {"density": {"bar": "met", "least_change_taken_as_resolved": "12%"}, "Young's modulus": {"bar": "missed, with an error in a change of 21% (23% among films), against a bar of 11% and 64% for predicting no change", "least_change_taken_as_resolved": "26%"}, "refractive index": {"bar": "missed, with an error in a change of 4.1% among films, against a bar of 3.5% and 19% for predicting no change", "least_change_taken_as_resolved": "7%"}, "dielectric constant κ": {"bar": "missed, with an error in a change of 37% (45% among films), against a bar of 15% and 90% for predicting no change", "least_change_taken_as_resolved": "57%"}, "Tauc gap": {"bar": "missed, with an error in a change of 23%, against a bar of 9% and 39% for predicting no change", "least_change_taken_as_resolved": "26%"}, "mean bond length": {"bar": "missed, with an error in a change of 2.7% among films, against a bar of 2% and 22% for predicting no change", "least_change_taken_as_resolved": "4%"}, "mean coordination number": {"bar": "missed, with an error in a change of 13% (15% among films), against a bar of 10% and 69% for predicting no change", "least_change_taken_as_resolved": "17%"}}}, "atoms_in_the_cell": {"Al": 30, "La": 3, "O": 62, "P": 5}, "density_g_per_cm3": 3.466, "youngs_modulus_gpa": 151.312, "mean_coordination": 4.789, "mean_bond_length_angstrom": 1.871, "formation_energy_ev_per_atom": -3.171, "bulk_modulus_gpa": 123.114, "shear_modulus_gpa": 58.414, "failures": [], "structure_from_the_learned_potential": {"cubic_cell_side_angstrom": 10.427, "positions_angstrom": {"Al": [[0.436, 10.093, 7.62], [9.605, 2.67, 8.111], [6.731, 1.665, 1.223], [6.32, 0.408, 6.145], [7.763, 8.05, 6.142], [3.774, 1.907, 1.141], [4.688, 8.696, 5.202], [6.718, 8.331, 10.041], [7.236, 2.363, 4.131], [5.376, 6.849, 7.514], [10.049, 7.246, 8.072], [1.954, 6.446, 1.004], [8.207, 10.09, 8.279], [4.111, 9.067, 1.048], [1.745, 5.802, 4.242], [2.498, 8.442, 3.39], [7.276, 4.918, 4.336], [10.344, 8.868, 4.391], [1.86, 1.578, 9.2], [5.994, 3.703, 6.475], [4.349, 4.047, 3.513], [1.293, 4.649, 8.838], [1.585, 0.567, 5.151], [4.486, 0.972, 3.574], [3.318, 4.67, 6.435], [4.999, 0.337, 9.188], [7.107, 3.948, 9.641], [8.941, 5.05, 7.103], [4.242, 3.424, 8.667], [3.569, 1.374, 6.807]], "La": [[1.125, 10.084, 1.061], [10.25, 4.016, 1.972], [7.07, 8.342, 2.938]], "O": [[9.266, 1.014, 8.024], [0.338, 7.662, 0.77], [8.242, 8.144, 0.633], [3.754, 2.545, 2.81], [6.937, 6.425, 3.699], [3.83, 9.681, 9.889], [6.787, 10.018, 9.342], [4.249, 3.031, 6.646], [6.52, 7.336, 8.674], [3.374, 0.987, 5.026], [2.152, 1.739, 0.534], [0.218, 5.527, 7.722], [8.271, 3.694, 3.549], [2.362, 6.344, 6.189], [8.734, 6.825, 6.927], [0.698, 2.105, 4.664], [3.673, 6.146, 0.346], [5.941, 7.8, 6.06], [9.063, 5.982, 1.57], [9.633, 9.572, 2.758], [1.117, 5.184, 0.045], [0.729, 2.928, 8.886], [8.542, 4.012, 8.566], [3.734, 7.406, 7.981], [4.925, 4.965, 2.145], [8.709, 8.274, 4.703], [7.526, 4.696, 6.095], [7.636, 2.966, 0.538], [10.064, 1.483, 1.995], [5.999, 3.367, 8.389], [1.147, 7.511, 4.131], [1.294, 8.1, 7.658], [0.38, 4.613, 4.549], [9.275, 6.556, 9.538], [5.68, 8.357, 1.017], [6.028, 5.242, 10.346], [3.1, 8.761, 6.042], [3.566, 1.767, 8.714], [4.139, 3.665, 0.138], [1.787, 3.616, 6.342], [5.01, 0.355, 7.329], [7.549, 9.742, 6.696], [9.762, 3.348, 6.418], [7.888, 0.34, 1.55], [2.973, 4.596, 8.299], [5.022, 5.303, 6.798], [3.235, 4.841, 4.573], [9.537, 8.954, 8.297], [4.156, 8.084, 3.701], [5.819, 3.838, 4.487], [8.439, 0.988, 3.934], [6.108, 1.686, 2.914], [2.616, 8.163, 1.598], [5.296, 1.376, 0.26], [1.673, 5.546, 2.492], [1.831, 0.869, 7.027], [6.805, 2.045, 5.858], [5.583, 10.152, 4.656], [0.257, 9.89, 5.807], [0.996, 0.069, 9.278], [1.568, 9.926, 3.658], [3.882, 0.105, 2.108]], "P": [[2.609, 7.639, 6.992], [9.357, 7.05, 0.531], [0.589, 3.384, 5.478], [4.691, 5.062, 0.653], [9.009, 0.56, 2.595]]}}, "structure_relaxed_by_dft": {"cubic_cell_side_angstrom": 10.437, "positions_angstrom": {"Al": [[0.417, 10.051, 7.636], [9.607, 2.604, 8.097], [6.738, 1.684, 1.251], [6.324, 0.316, 6.072], [7.662, 7.826, 5.855], [3.791, 1.908, 1.123], [4.666, 8.625, 5.171], [6.697, 8.424, 10.022], [7.224, 2.436, 4.143], [5.313, 6.853, 7.605], [10.009, 7.222, 8.002], [1.949, 6.453, 0.991], [8.187, 10.016, 8.126], [4.163, 9.059, 1.063], [1.747, 5.823, 4.261], [2.491, 8.427, 3.365], [7.226, 4.993, 4.51], [0.006, 8.961, 4.389], [1.879, 1.526, 9.108], [5.963, 3.654, 6.538], [4.334, 4.032, 3.529], [1.258, 4.619, 8.859], [1.63, 0.593, 5.19], [4.498, 0.943, 3.571], [3.303, 4.672, 6.457], [5.036, 0.36, 9.164], [7.116, 3.923, 9.666], [8.934, 5.004, 7.142], [4.231, 3.422, 8.699], [3.621, 1.362, 6.817]], "La": [[1.18, 10.151, 1.059], [10.141, 4.13, 2.002], [7.42, 8.239, 2.77]], "O": [[9.27, 0.947, 7.953], [0.367, 7.7, 0.682], [8.335, 8.327, 0.455], [3.761, 2.534, 2.801], [7.102, 6.675, 4.354], [3.956, 9.639, 9.889], [6.806, 10.057, 9.26], [4.231, 3.035, 6.675], [6.448, 7.292, 8.793], [3.404, 1.002, 5.038], [2.199, 1.712, 0.451], [0.188, 5.503, 7.737], [8.201, 3.85, 3.573], [2.341, 6.336, 6.18], [8.707, 6.77, 6.844], [0.731, 2.112, 4.687], [3.685, 6.133, 0.39], [5.81, 7.828, 6.202], [8.96, 6.251, 1.606], [9.704, 9.702, 2.735], [1.076, 5.186, 0.057], [0.719, 2.887, 8.871], [8.558, 3.945, 8.603], [3.643, 7.365, 8.032], [4.959, 4.966, 2.181], [8.818, 8.396, 4.633], [7.498, 4.578, 6.212], [7.656, 3.005, 0.602], [10.074, 1.602, 1.951], [5.993, 3.328, 8.436], [1.137, 7.529, 4.131], [1.247, 8.081, 7.623], [0.377, 4.613, 4.554], [9.262, 6.529, 9.522], [5.777, 8.409, 1.087], [6.037, 5.206, 10.392], [3.09, 8.756, 6.063], [3.622, 1.739, 8.728], [4.134, 3.659, 0.174], [1.775, 3.637, 6.365], [5.048, 0.352, 7.306], [7.544, 9.618, 6.557], [9.771, 3.332, 6.419], [7.903, 0.374, 1.582], [2.943, 4.569, 8.339], [5.003, 5.29, 6.873], [3.215, 4.821, 4.581], [9.526, 8.912, 8.262], [4.093, 7.946, 3.719], [5.799, 3.894, 4.527], [8.504, 1.137, 3.911], [6.113, 1.715, 2.938], [2.626, 8.18, 1.572], [5.329, 1.379, 0.264], [1.631, 5.583, 2.498], [1.879, 0.899, 7.087], [6.739, 1.996, 5.824], [5.549, 10.086, 4.59], [0.319, 9.935, 5.831], [0.997, 0.022, 9.277], [1.603, 9.936, 3.688], [3.881, 0.093, 2.097]], "P": [[2.582, 7.633, 6.993], [9.376, 7.163, 0.439], [0.594, 3.393, 5.49], [4.701, 5.047, 0.684], [9.049, 0.666, 2.582]]}}, "run_times": ["melt and quench on the learned potential PET-MAD-S 1.6 (with VASP's single points, to correct its pressure), 6 runs (100 to 101 atoms): 6,275 to 7,086 s each on 4 vCPUs (AMD EPYC).", "r²SCAN+rVV10 relaxation in VASP, 6 runs (100 to 101 atoms): 210 to 401 s each on 16 vCPUs (AMD EPYC, Intel Xeon).", "r²SCAN response to a field in VASP, 4 runs (100 to 101 atoms): 543 to 1,427 s each on 16 vCPUs (AMD EPYC, Intel Xeon).", "r²SCAN+rVV10 force constants in VASP, 4 runs (100 to 101 atoms): 455 to 815 s each on 16 vCPUs (AMD EPYC).", "r²SCAN+rVV10 elastic constants in VASP, 6 runs (100 to 101 atoms): 555 to 1,708 s each on 16 vCPUs (AMD EPYC).", "HSE06 levels in VASP, 4 runs (100 to 101 atoms): 138 to 221 s each on 16 vCPUs (AMD EPYC, Intel Xeon).", "r²SCAN optical spectrum in VASP, 4 runs (100 to 101 atoms): 437 to 660 s each on 16 vCPUs (AMD EPYC, Intel Xeon)."]}